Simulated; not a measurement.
{"formula": "Mn3Sb(PO4)4", "space_group": "Pm", "property": "Bader charges", "method": {"name": "r²SCAN+U (U = 1.7 eV on Mn), with Bader's analysis of the density", "program": "our DFT code", "known_error": "In our tests on over 100 crystals, our DFT code's and VASP's mean charges of an element differed by 0.01 e in the median, and by about 0.3 e at most, in perchlorates, where our DFT code's match a calculation with all the electrons."}, "notes": ["Sites are numbered by element in the order of the structure's list, and are given only where an element's atoms differ by 0.05 e or more.", "A Bader charge is not an oxidation state: in a salt it's usually smaller, and in an alloy it also counts how the atoms share the space.", "Our own script averages the atoms' charges, and gives any maximum of the density on a bond between two like atoms of a non-metal or metalloid to those atoms.", "The values leave out spin–orbit coupling.", "The remaining notes are on the crystal's structure and ground state.", "In our tests on oxides of divalent Mn or Ni, the gap in r²SCAN with a U was mostly too narrow, by up to 1.8 eV.", "r²SCAN+U can choose the wrong magnetic order, or give one to a crystal that really has none."], "caution": "The crystal's structure or ground state is in some doubt; see the notes after the results.", "values": {"mean_charges_e": {"Mn": 1.73, "Sb": 3.12, "P": 3.86, "O": -1.48}, "charges_of_unlike_sites_e": {"Mn1": 1.94, "Mn2": 1.62, "Mn3": 1.63, "O1": -1.54, "O2": -1.42, "O3": -1.52, "O4": -1.46, "O5": -1.39, "O6": -1.51, "O7": -1.46, "O8": -1.55, "O9": -1.5, "O10": -1.47, "O11": -1.53, "O12": -1.44}, "mean_basin_volumes_Å3": {"Mn": 9.7, "Sb": 9.5, "P": 2.8, "O": 14.8}}, "structure": {"cell": {"a": 4.871, "b": 5.96, "c": 9.88, "beta": 89.39}, "sites": [["Mn", "1a", 0, 0, 0], ["Mn", "1a", 0.3376, 0, 0.5055], ["Mn", "1b", 0.5001, 0.5, 0.949], ["Sb", "1b", 0.8454, 0.5, 0.4316], ["P", "1a", 0.5473, 0, 0.821], ["P", "1a", 0.8225, 0, 0.3007], ["P", "1b", 0.0312, 0.5, 0.1299], ["P", "1b", 0.2633, 0.5, 0.6246], ["O", "1a", 0.1217, 0, 0.33], ["O", "1a", 0.2339, 0, 0.8508], ["O", "1a", 0.573, 0, 0.667], ["O", "1a", 0.749, 0, 0.1534], ["O", "1b", 0.1175, 0.5, 0.2881], ["O", "1b", 0.2457, 0.5, 0.7726], ["O", "1b", 0.5686, 0.5, 0.5759], ["O", "1b", 0.7239, 0.5, 0.1318], ["O", "2c", 0.1699, 0.2953, 0.0642], ["O", "2c", 0.1032, 0.305, 0.5496], ["O", "2c", 0.6935, 0.2021, 0.8861], ["O", "2c", 0.6721, 0.2058, 0.3765]], "relaxed_in": "r²SCAN+U (U = 1.7 eV on Mn)", "starting_structure": "a calculated one from the Materials Project"}, "ground_state": {"method": "r²SCAN+U", "program": "our DFT code", "energy_above_hull_meV_per_atom": 77, "magnetic_order": "antiferromagnetic"}, "notes_on_the_results": {"notes": ["The remaining notes are on the crystal's structure and ground state.", "The crystal's relaxation moved far from the starting structure."]}, "run_times": {"this_property": ["Our DFT code, r²SCAN+U single point with Bader charges (48 atoms, 160 k-points, spin-polarised): 4.3 min on 16 vCPUs (AMD EPYC)."]}}